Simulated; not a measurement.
{"formula": "Cr5B3", "space_group": "I4/mcm", "property": "vacancy", "of": {"defect": "Cr vacancy", "site": ["Cr", "4c", 0, 0, 0], "charge": 0}, "method": {"name": "r²SCAN supercell, relaxed in a fixed cell", "program": "dft", "known_error": "In 25 pure metals the vacancy's energy was 0.3 eV from the measured one on average and up to 1.1 eV off; no alloy or metallic compound was checked, and of magnetic compounds only two oxides, whose O vacancies were 0.3 and 0.9 eV too high."}, "notes": ["Those differ slightly, which adds to the error of any difference between the runs, and can by itself fail a check.", "It is in a supercell of 80 atoms that repeats every 9.9 Å.", "An element's sites are numbered in the order in which the structure lists them.", "The remaining notes are on the crystal's structure and ground state.", "r²SCAN puts the magnetic metals Cr, Fe and Co too low in energy beside many of their compounds, so one that has been made can seem unstable, most of all where that element is among its competing phases."], "caution": "Some of these results are doubtful; see the notes after them.", "values": {"formation_energy_with_its_atom_put_in_its_element_eV": 1.81, "the_same_with_no_atom_moved_eV": 1.94, "element_as": "antiferromagnetic bcc Cr (space group Im-3m)", "change_of_net_moment_muB": null}, "structure": {"cell": {"a": 5.41, "c": 9.862}, "sites": [["Cr", "4c", 0, 0, 0], ["Cr", "16l", 0.1714, 0.6714, 0.1459], ["B", "4a", 0, 0, 0.25], ["B", "8h", 0.3819, 0.8819, 0]], "relaxed_in": "r²SCAN", "starting_structure": "a calculated one from the Materials Project"}, "ground_state": {"method": "r²SCAN", "program": "dft", "energy_above_hull_meV_per_atom": 39, "magnetic_order": "none"}, "notes_on_the_results": {"notes": ["Of the sites that DFT relaxed, the cheapest is Cr1.", "Relaxing moves the nearest atoms: 6 B by 0.01 Å inwards on average; 8 Cr by 0.03 Å inwards on average.", "Some of its spins oppose each other, with up to 0.8 μB on one atom.", "A learned potential (PET-OMat) gave DFT its first guesses, and found no other low minimum by pushing the atoms around this vacancy. Also relaxed: Cr2, 0.50 eV higher (its largest move is Cr's 0.12 Å). That comparison is only on the relaxation's coarser k-points.", "It came out with a moment of 1.7 μB, which isn't settled, since r²SCAN gives false moments to some non-magnetic metals.", "The crystal lies above a mixture that has elemental Cr, so Cr's chemical potential in it may be above the element's, which would raise the energy by as much."]}, "run_times": {"this_property": ["The learned potential PET-OMat, relaxations of a supercell with a vacancy (79 atoms, 2 defect positions): 41 s on 16 vCPUs (AMD EPYC).", "r²SCAN relaxation in a fixed cell, 5 runs (3×3×3 k-mesh): from 21 s (80 atoms, 4 steps) to 9.9 min (79 atoms, spin-polarised, 6 steps) on 16 vCPUs (AMD EPYC), summing to 14 min.", "r²SCAN single point, 7 runs: from 48 s to 8.7 min (both of those: 79 atoms, 3×3×3 k-mesh, spin-polarised) on 16 vCPUs (AMD EPYC), summing to 22 min.", "r²SCAN single point (16 atoms, 135 k-points): 9 s on 4 vCPUs (AMD EPYC).", "r²SCAN single point (79 atoms, 3×3×3 k-mesh, spin-polarised): 29 min on 16 vCPUs (AMD EPYC).", "r²SCAN single point (79 atoms, 3×3×3 k-mesh, spin-polarised): 2.8 h on 32 vCPUs (AMD EPYC).", "r²SCAN single point, with its SCF unconverged (79 atoms, 3×3×3 k-mesh, spin-polarised): 27 min on 16 vCPUs (AMD EPYC).", "Together these used 113 vCPU-hours.", "Its runs, timed or not, include those on the perfect crystal, but not any shared ones behind its element's energy."]}}